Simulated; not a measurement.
{"formula": "VP4O12", "space_group": "C2/c", "property": "band gap", "method": {"name": "HSE06, without phonons or spin–orbit coupling", "program": "dft", "known_error": "In our tests on seven magnetic oxides of Ti or V, HSE06's gap was 0.9 to 2.2 eV wider than the measured one."}, "notes": ["HSE06's band edges were sought on its k-mesh, at points where the ground state's bands lie at or near their edges, and where its own levels pointed to a narrower gap. So a place that symmetry doesn't fix is usually taken from those bands, and is only rough.", "Excitations within a partly filled d shell can absorb light far below this gap.", "Coordinates of k are in the reciprocal axes of the conventional cell.", "The remaining notes are on the crystal's structure and ground state.", "r²SCAN+U can choose the wrong magnetic order, or give one to a crystal that really has none.", "A U can give moments to a compound with one d electron that really has none, as it does the metal SrVO₃, and VO₂, whose ions really pair."], "structure": {"cell": {"a": 11.736, "b": 8.18, "c": 10.103, "beta": 120.19}, "sites": [["V", "4e", 0, 0.0563, 0.25], ["P", "8f", 0.0026, 0.2563, 0.9758], ["P", "8f", 0.2055, 0.4826, 0.1867], ["O", "8f", 0.0225, 0.2274, 0.3946], ["O", "8f", 0.0235, 0.114, 0.8994], ["O", "8f", 0.1066, 0.3683, 0.6514], ["O", "8f", 0.1305, 0.3689, 0.0377], ["O", "8f", 0.1792, 0.05, 0.3269], ["O", "8f", 0.2363, 0.4059, 0.3307]], "relaxed_in": "r²SCAN+U (U = 1 eV on V)", "starting_structure": "a calculated one from the Materials Project"}, "values": {"band_gap_eV": 3.18, "gap_type": "indirect, but nearly direct", "valence_top_at": "near k = (0.56, 0, −0.48)", "conduction_bottom_at": "zone-boundary point k = (1, 0, 0)", "least_direct_gap_eV": 3.19, "least_direct_gap_at": "zone-boundary point k = (1, 0, −0.5)", "sizes_of_the_largest_moments_within_atomic_spheres_μB": {"V": 0.8}}, "ground_state": {"method": "r²SCAN+U", "program": "dft", "energy_above_hull_meV_per_atom": 19, "band_gap_eV": 1.54, "magnetic_order": "antiferromagnetic"}, "run_times": {"this_property": ["HSE06 single point with band energies (34 atoms, 18 k-points, bands at 5 k-points, spin-polarised): 73 s on 16 vCPUs (AMD EPYC)."]}}